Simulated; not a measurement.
{"material": "amorphous Si₅₀Mg₂₇Y₂₃ oxide", "nominal_atomic_percent": {"Mg": 10.33, "O": 61.76, "Si": 19.12, "Y": 8.8}, "how_its_cells_were_made": "The learned potential PET-MAD-S 1.6 cooled 6 melts of about 99 atoms (starting temperature 3800 to 4200 K) at 83 to 93 K/ps, with its pressure corrected to DFT's, to 45% of their starting temperature, and then to 300 K in a few ps. VASP, in r²SCAN+rVV10 without spin, then relaxed each glass's atoms and volume at 0 K. Springs kept the hot anions from pairing. So fast a quench leaves more disorder than a real glass has, and the composition may really crystallise or unmix.", "cell": "Number 2 of 6. One cell's values scatter about the glass's.", "atoms_in_the_cell": {"Mg": 10, "O": 63, "Si": 19, "Y": 10}, "structure": {"method": "A learned potential's quench, last relaxed in r²SCAN+rVV10 by our DFT code.", "cubic_cell_side_angstrom": 10.848, "positions_angstrom": {"Mg": [[2.19, 9.81, 0.36], [0.67, 7.93, 3.33], [9.93, 5.36, 4.0], [9.95, 8.81, 9.44], [2.94, 0.82, 6.37], [7.83, 7.9, 2.17], [5.39, 10.2, 1.02], [4.49, 5.63, 9.04], [7.94, 1.27, 0.58], [2.25, 4.78, 2.73]], "O": [[2.95, 3.02, 10.35], [3.32, 5.99, 5.38], [1.92, 9.84, 6.89], [2.52, 5.52, 9.69], [10.49, 8.53, 5.0], [4.68, 1.91, 6.44], [5.09, 5.28, 2.63], [1.19, 6.91, 6.34], [7.48, 0.55, 9.65], [6.35, 0.86, 1.63], [5.39, 10.23, 8.37], [6.26, 7.89, 3.48], [9.56, 6.24, 5.81], [9.76, 0.23, 0.67], [10.03, 3.2, 7.23], [0.64, 6.71, 0.18], [2.83, 0.56, 8.44], [10.76, 0.47, 3.1], [2.91, 3.67, 4.15], [6.25, 8.47, 0.78], [6.25, 3.42, 1.19], [9.08, 2.7, 10.32], [9.68, 4.94, 0.72], [9.91, 6.79, 2.52], [4.05, 2.07, 1.78], [5.81, 2.47, 3.72], [6.95, 2.8, 7.28], [8.57, 2.32, 2.28], [1.71, 3.19, 1.78], [2.42, 8.53, 4.13], [7.1, 10.13, 4.6], [5.34, 5.72, 10.83], [1.29, 1.87, 6.04], [10.54, 3.25, 3.5], [4.01, 9.59, 2.34], [8.7, 1.61, 4.87], [7.77, 8.92, 9.02], [4.62, 9.38, 4.99], [10.12, 8.18, 7.66], [9.01, 5.1, 9.0], [0.45, 3.8, 10.12], [0.02, 0.54, 8.15], [6.23, 5.6, 5.84], [2.79, 6.06, 1.5], [4.55, 7.08, 7.63], [1.73, 0.94, 0.82], [7.33, 6.02, 1.43], [4.03, 10.71, 10.62], [6.9, 6.25, 8.14], [0.91, 4.42, 5.83], [1.09, 5.96, 3.85], [5.06, 1.84, 9.05], [1.83, 3.5, 8.0], [2.98, 0.35, 4.36], [1.08, 9.52, 9.55], [6.5, 8.15, 6.2], [7.72, 0.05, 7.16], [9.18, 7.65, 0.15], [0.7, 9.19, 1.71], [4.69, 4.18, 7.85], [3.11, 7.96, 10.8], [9.04, 9.46, 2.66], [8.36, 4.16, 4.47]], "Si": [[1.94, 3.96, 9.52], [1.35, 10.48, 8.3], [7.06, 10.27, 8.55], [9.67, 4.21, 10.11], [0.74, 3.17, 6.83], [10.3, 10.21, 1.92], [6.18, 8.82, 4.76], [3.42, 9.75, 3.83], [4.32, 0.4, 9.16], [8.96, 2.82, 3.77], [1.74, 5.69, 5.32], [5.99, 6.77, 6.93], [5.33, 2.75, 7.73], [6.07, 5.03, 1.33], [2.24, 6.63, 0.11], [10.45, 7.52, 6.29], [5.65, 2.2, 2.13], [10.06, 6.53, 0.94], [2.71, 2.21, 0.9]], "Y": [[4.84, 4.37, 4.67], [4.62, 7.42, 1.8], [1.6, 2.01, 3.87], [8.24, 4.8, 6.84], [7.22, 7.1, 10.15], [9.33, 10.33, 4.66], [6.59, 1.24, 5.48], [10.57, 2.27, 1.27], [8.98, 1.56, 8.27], [3.08, 8.1, 6.34]]}}, "density": {"method": "The volume that VASP's r²SCAN+rVV10 gave after the learned potential's quench.", "known_error": "It was 4% from the measured density (root mean square) in 45 oxide glasses and dense films.", "g_per_cm3": 3.48}, "thermal_conductivity": {"method": "Calculated by the harmonic theory of Allen and Feldman, in r²SCAN+rVV10 without spin, by our plane-wave PAW DFT code. That relaxed the cell's atoms again at its volume, to 0.003 eV/Å, and found its force constants by perturbation theory, at 500 eV and Γ. They were interpolated to 4×4×4 wavevectors, with the long-ranged forces of the Born charges. A mode's diffusivity sums its couplings to the others by the heat flux, and we gave that sum's delta function a Gaussian's standard deviation of 1.3 meV, which is four spacings of the lower half of the modes. The modes have Bose–Einstein statistics, and the structure is frozen at every temperature. Anharmonicity, the long free paths of sound waves, any electrons' heat and a film's interfaces are left out.", "known_error": "It usually reads low, and it failed its check on films. For about 55 bulk oxide glasses at room temperature, it gave a median 0.8 of the measured value, and 0.65 to 1.1 for eight in ten. About a quarter of those were measured as diffusivities, which we multiplied by our own heat capacities. For 19 oxide and nitride films the median was 0.8 too, but that range was 0.5 to 1.6, and it predicted the changes between one laboratory's films no better than assuming none. In–Zn and In–Ga–Zn oxides read 0.45 to 0.75, and no oxide of Hf or Zr could be checked. Other temperatures are nearly unchecked, and the cold values can be much lower still, as Si₃N₄'s was at 100 K.", "at_300_k_w_per_m_k": 0.872, "along_x_y_and_z_at_300_k_w_per_m_k": [0.904, 0.866, 0.846], "by_temperature_w_per_m_k": {"100 K": 0.454, "150 K": 0.625, "200 K": 0.738, "250 K": 0.816, "300 K": 0.872, "400 K": 0.945, "500 K": 0.989, "600 K": 1.02}}, "dielectric_response": {"method": "Perturbation theory in r²SCAN+rVV10 by our DFT code, on a shifted 2×2×2 mesh, with the ions' part from the harmonic modes at Γ. One soft mode can dominate that part in a cell.", "known_error": "These weren't themselves checked against measurements. In 356 oxide cells both constants were a median 2% above those of a method in VASP, whose static constant erred by about 25% against measured oxides. That one was 1.6 to 1.8 times too high for five of nine films with much La or Zr, and only 0.4 to 0.6 of the four highest measured constants, those of Nb₂O₅, SrTa₂O₆, LaLuO₃ and a bismuth borate.", "electronic_dielectric_constant": 2.88, "static_dielectric_constant": 9.61, "mean_born_charges_e": {"Mg": 2.1, "O": -1.86, "Si": 3.15, "Y": 3.61}}, "run_times": ["r²SCAN+rVV10 relaxation, perturbation theory with a field and Allen–Feldman sums in our DFT code (102 atoms): 459 s on 16 vCPUs (AMD EPYC)."]}